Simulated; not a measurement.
{"formula": "BaPt2Al", "space_group": "R-3m", "property": "optical response and colour of a metal", "method": {"name": "r²SCAN", "program": "dft", "known_error": "In our tests on 21 metals, its reflectance near 633 nm missed the measured one by 4 percentage points in the median, but by 19 to 28 in copper, TiN and AuAl₂, and in an earlier test by 38 in VN."}, "notes": ["The spectrum is that of independent particles, without local fields or spin–orbit coupling. The free electrons' damping isn't calculated, but taken as 0.1 eV. The transitions between bands are smeared by 0.1 eV, and their lifetimes, which would smooth peaks and dips, are left out.", "A reflectance is a flat surface's at normal incidence, and the colour is that of its mirror reflection in daylight. They and ε are means over polarisations. The film is free-standing and has that mean ε, and the sunlight is AM1.5G. The sphere is far smaller than the wavelength, and a value for a range is a mean over photon energy.", "The lowest plasmon is taken as the first energy at which ε₁ rises through zero with an ε₂ under 2, or under 5 if that zero is sharp. The strongest peak of energy loss can lie far higher. Over 8 eV ε₁ often grazes zero, so the plasmon can be many eV wide, and another zero could have counted. Its energy hasn't been tested against measurement."], "values": {"unscreened_plasma_energy_of_free_electrons_eV": 4.58, "least_unscreened_plasma_energy_over_polarisations_eV": 2.84, "polarisation_of_plasmon_and_onset": "across c", "lowest_plasmon_eV": 23.56, "interband_onset_eV": null, "reflectance_percent": {"450 nm": 49, "550 nm": 52, "633 nm": 56, "650 nm": 56}, "permittivity_at_633_nm": {"ε1": -4.8, "ε2": 14}, "interband_ε2": {"0.5 eV": 47, "0.75 eV": 31, "1 eV": 27, "1.25 eV": 24, "1.5 eV": 15, "2 eV": 13, "3 eV": 8.5, "5 eV": 4.0}, "plasmonic_quality_−ε1/ε2_at_633_nm": 0.33, "colour_CIELAB": {"L*": 78, "a*": 4, "b*": 4, "C*": 6}, "sunlight_absorbed_by_an_opaque_piece_percent": 42, "daylight_through_a_10_nm_film_percent": 36, "width_of_hyperbolic_range_eV": 0.0, "absorption_of_a_small_sphere_in_water_um2_per_um3": {"400 to 700 nm": 21, "700 to 1350 nm": 5.1}, "mean_interband_ε2_from_800_to_2500_nm": 27}, "structure": {"cell": {"a": 4.344, "c": 17.267}, "sites": [["Ba", "3a", 0, 0, 0], ["Pt", "6c", 0, 0, 0.2002], ["Al", "3b", 0, 0, 0.5]], "relaxed_in": "r²SCAN", "starting_structure": "a calculated one from the Alexandria database"}, "ground_state": {"method": "r²SCAN", "program": "dft", "energy_above_hull_meV_per_atom": 38, "magnetic_order": "none"}, "notes_on_the_results": {"notes": ["The free electrons' plasma energy is 4.58 eV (5.2 across c and 2.8 along c). The plasmon is given for light polarised across c, where the crystal conducts best. That polarisation's ε₁ first rises through zero at 6.33 eV, but with an ε₂ of 2.3 that is too damped to count as a plasmon. With such a loss a zero counts only if its width is under a fifth of its energy, and this one's width is 1.81 eV. The lowest zero that is sharp, or has little loss, is the plasmon at 23.56 eV.", "For light polarised across c, the ε₂ of the transitions between bands is already over 1 at 0.3 eV, the lowest energy that is looked at, so no onset is given. A clear window, in which it stays under 1 just above the plasmon, is looked for only where the plasmon lies under 5 eV.", "At 633 nm, by axis, ε is −9.3 + 15i across c and 4.3 + 12i along c. Depending on the polarisation, it reflects 64% across c and 41% along c, a contrast of 23 points.", "The absorption of a small sphere of it in water has no strong, clear peak between 0.5 and 5 eV, but rises to 103 μm² per μm³ by 5 eV. The sphere's plasmon needs ε₁ near −3.5 and a small ε₂.", "From 0.78 eV to 4.46 eV, ε₁ is negative for one polarisation and positive for another, and that is the widest of several such stretches. But to count as hyperbolic it has to be larger in size than ε₂ in both, and no such range is 0.05 eV wide. Within that stretch it comes nearest at 1.36 eV, where ε is −24 + 24i across c and 11 + 11i along c.", "The remaining notes are on the crystal's structure and ground state.", "Another structure of this formula, one from Alexandria in space group Pmmn, lies 21 meV per atom below the crystal."]}, "run_times": {"this_property": ["r²SCAN single point with independent-particle optics (4 atoms, 700 k-points, 175-point k-mesh for the optics, 67 bands, k·p interpolation between the k-points): 48 s on 4 vCPUs (Intel Xeon)."]}}